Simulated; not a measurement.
{"material": "amorphous As₃₆Ge₂₄Te₄₀", "family": "selector and phase-change alloys", "design": {"base": "As", "second": "Ge", "second_percent": 24, "third": "Te", "third_percent": 40, "fourth": null, "fourth_percent": 0}, "nominal_atomic_percent": {"As": 36.0, "Ge": 24.0, "Te": 40.0}, "method": "One cell of this glass, which learned potentials quenched from the melt and DFT then relaxed. One cell's values scatter about the glass's. The melts were cooled under a load, which was chosen to bring six trial glasses near their measured densities. So fast a quench leaves more disorder than a real glass has, and the composition may really crystallise or unmix. VASP then calculated the cells in r²SCAN+rVV10 at one k-point, without spin. A cell counts as relaxed if no force is over 0.15 eV/Å. A learned potential proposes how the ions follow a strain or a field, and directions in which it slides are pinned. That can leave one cell's modulus a fifth too high. The moduli are Voigt's averages, an upper bound. Neighbours are counted within 0.4 Å of the sum of their covalent radii but not across four-membered rings, and their means are over the atoms. The mean bond length averages each kind of bond's median. The formation energy is from the elements' crystals and molecules, whose runs had their own cutoff and k-meshes, with no correction. The electrons' responses are plain r²SCAN's. The spectrum is of independent electrons on a finer mesh, with the empty bands raised by HSE06's shift. Tauc's line is fitted where α is 100,000 to 400,000 per cm. The index is at 1550 nm, from that spectrum alone. The index leaves out the defects' absorption, below the Tauc gap or under 0.25 eV in r²SCAN. A nearly gapless cell's index can be a fifth from the others'.", "check_against_measurements": {"summary": "Against measurements on chalcogenide films and glasses, this method's mean error, and its root-mean-square error in a change, were: density 3% low and 4% (32 cases, and 1 with no value); Young's modulus 14% low and 20% (32 cases); index 7% high and 11% (18 cases); dielectric constant κ 4% high and 24% (8 cases, and 2 with no value); Tauc gap 22% low and 29% (27 cases). Over amorphous materials of all sorts, they were 1% high and 2% for 50 bond lengths, and 1% high and 13% for 53 coordination numbers. Between like materials the Tauc gap did no better than predicting no change. There were too few cases to judge dielectric constant κ. No formation energy or thermal conductivity was compared.", "properties": {"density": {"bar": "met", "least_change_taken_as_resolved": "10%"}, "Young's modulus": {"bar": "missed, with an error in a change of 20%, against a bar of 13% and 44% for predicting no change", "least_change_taken_as_resolved": "22%"}, "refractive index": {"bar": "missed, with an error in a change of 11%, against a bar of 3.5% and 22% for predicting no change", "least_change_taken_as_resolved": "13%"}, "mean bond length": {"bar": "missed, with an error in a change of 2.7% among films, against a bar of 2% and 22% for predicting no change", "least_change_taken_as_resolved": "4%"}, "mean coordination number": {"bar": "missed, with an error in a change of 13% (15% among films), against a bar of 10% and 69% for predicting no change", "least_change_taken_as_resolved": "17%"}}, "failed": {"Tauc gap, between like materials": "an error in a change of 29%, against a bar of 9% and 24% for predicting no change"}}, "atoms_in_the_cell": {"As": 36, "Ge": 24, "Te": 40}, "density_g_per_cm3": 5.078, "youngs_modulus_gpa": 25.213, "mean_coordination": 2.88, "mean_bond_length_angstrom": 2.579, "formation_energy_ev_per_atom": 0.081, "refractive_index": 3.962, "tauc_gap_ev": 0.765, "bulk_modulus_gpa": 17.895, "shear_modulus_gpa": 9.964, "hse06_gap_between_levels_at_gamma_ev": 0.53, "failures": ["It gave no response to a field. Its gap in r²SCAN is under 0.25 eV, which is too narrow for a finite field."], "structure_from_the_learned_potential": {"cubic_cell_side_angstrom": 14.534, "positions_angstrom": {"As": [[12.605, 3.217, 4.891], [1.406, 10.644, 12.103], [10.648, 2.521, 12.76], [9.634, 5.995, 4.695], [8.816, 13.744, 0.13], [8.81, 5.926, 14.115], [8.469, 4.864, 10.367], [5.666, 4.632, 13.068], [4.013, 10.888, 0.383], [9.294, 11.732, 10.959], [0.682, 10.314, 7.608], [1.685, 8.315, 8.638], [5.011, 1.628, 2.3], [11.861, 14.146, 9.343], [10.256, 3.75, 5.468], [13.445, 4.458, 10.735], [6.296, 10.351, 3.405], [11.957, 6.158, 11.654], [8.528, 11.086, 5.787], [7.028, 11.005, 13.516], [0.781, 14.485, 10.906], [4.937, 9.963, 10.94], [13.836, 10.785, 10.799], [9.207, 11.295, 0.218], [6.45, 3.247, 6.272], [3.521, 8.203, 6.102], [10.78, 11.902, 9.025], [4.413, 0.308, 4.3], [12.098, 3.194, 0.045], [14.182, 12.155, 1.061], [2.543, 11.195, 3.981], [5.044, 12.148, 2.235], [11.787, 1.266, 3.571], [5.842, 9.211, 0.193], [5.999, 6.478, 11.473], [6.121, 11.592, 5.545]], "Ge": [[2.557, 9.696, 1.969], [10.762, 4.313, 7.791], [10.779, 11.537, 12.893], [6.403, 12.264, 11.007], [4.802, 8.214, 12.699], [4.956, 8.391, 4.138], [12.43, 2.197, 11.026], [7.491, 1.786, 2.781], [13.588, 6.629, 6.094], [4.868, 10.027, 7.042], [4.066, 4.025, 2.22], [1.594, 9.528, 5.453], [8.973, 12.739, 7.586], [0.454, 12.306, 3.405], [4.51, 3.513, 9.348], [10.912, 5.744, 2.635], [2.667, 10.082, 10.093], [3.189, 4.869, 12.922], [6.491, 12.98, 0.422], [2.038, 12.99, 12.376], [12.179, 14.21, 5.475], [13.303, 13.175, 11.071], [4.206, 2.346, 5.689], [10.029, 4.803, 12.258]], "Te": [[2.126, 3.491, 0.301], [9.378, 2.662, 9.238], [6.284, 8.912, 8.928], [13.361, 5.011, 3.126], [6.9, 7.55, 5.582], [0.007, 1.658, 12.702], [9.932, 0.445, 6.588], [14.316, 8.388, 4.117], [1.853, 13.527, 0.413], [5.559, 5.293, 7.694], [6.993, 0.196, 4.954], [1.08, 0.208, 4.061], [9.814, 6.538, 8.735], [3.646, 7.283, 2.186], [12.165, 13.705, 13.328], [12.301, 9.516, 12.532], [13.292, 5.457, 13.827], [9.9, 3.655, 1.474], [10.372, 7.616, 0.876], [0.224, 9.609, 0.789], [2.365, 4.409, 10.488], [13.32, 4.178, 8.131], [12.804, 11.597, 4.915], [13.895, 1.078, 2.061], [6.008, 2.672, 11.371], [6.906, 4.213, 3.892], [4.889, 0.496, 14.386], [13.813, 14.272, 7.526], [2.528, 3.885, 4.441], [3.21, 11.839, 8.161], [8.481, 14.105, 11.95], [11.163, 7.771, 5.899], [13.554, 8.204, 8.391], [3.474, 1.482, 8.027], [2.375, 7.369, 13.163], [8.21, 7.767, 12.172], [4.287, 13.921, 11.488], [6.784, 13.681, 8.585], [9.079, 12.662, 3.722], [11.142, 10.968, 2.707]]}}, "structure_relaxed_by_dft": {"cubic_cell_side_angstrom": 14.614, "positions_angstrom": {"As": [[12.386, 2.953, 4.702], [1.334, 10.647, 12.137], [11.121, 2.588, 12.061], [9.609, 5.811, 3.891], [8.743, 13.786, 0.384], [9.175, 5.834, 13.871], [8.582, 5.086, 10.195], [5.955, 4.668, 13.251], [4.012, 10.7, 0.621], [9.298, 11.972, 11.223], [0.416, 10.226, 7.914], [1.793, 8.405, 8.9], [4.954, 1.492, 2.472], [11.921, 14.365, 9.423], [10.031, 3.713, 5.08], [13.79, 4.855, 10.175], [6.263, 10.447, 3.72], [12.292, 6.355, 11.339], [8.444, 11.259, 6.153], [6.995, 11.005, 13.699], [0.857, 14.286, 10.784], [4.92, 10.151, 11.368], [13.803, 10.883, 10.895], [9.195, 11.35, 0.335], [6.351, 3.407, 6.277], [3.518, 8.47, 6.912], [10.729, 12.132, 9.27], [4.504, 0.247, 4.56], [12.659, 2.958, 13.895], [14.226, 11.914, 1.135], [2.377, 11.089, 4.258], [4.951, 12.117, 2.425], [11.636, 1.013, 3.319], [5.964, 9.16, 0.372], [6.106, 6.549, 11.631], [6.069, 11.809, 5.791]], "Ge": [[2.551, 9.572, 2.293], [10.55, 4.508, 7.365], [10.816, 11.664, 13.124], [6.405, 12.671, 11.123], [4.869, 8.21, 12.966], [5.022, 8.483, 4.658], [12.853, 2.471, 10.247], [7.398, 2.071, 2.8], [13.135, 7.071, 6.34], [4.876, 10.427, 7.503], [3.874, 3.794, 2.274], [1.542, 9.445, 5.85], [8.944, 13.042, 7.827], [0.327, 12.188, 3.503], [4.605, 3.673, 9.415], [11.217, 5.302, 2.132], [2.772, 10.214, 10.215], [3.465, 4.855, 13.184], [6.388, 12.962, 0.57], [2.035, 12.991, 12.487], [12.254, 14.211, 5.435], [13.32, 13.314, 11.194], [4.104, 2.334, 5.896], [10.385, 4.906, 11.885]], "Te": [[2.231, 3.114, 0.024], [9.352, 2.859, 8.96], [6.447, 9.362, 9.351], [13.536, 4.629, 3.07], [7.069, 7.564, 5.842], [0.424, 2.014, 11.806], [10.078, 0.487, 6.652], [0.66, 7.19, 4.894], [1.809, 13.363, 0.482], [5.641, 5.489, 7.703], [7.119, 0.412, 4.978], [0.936, 0.071, 4.007], [9.668, 6.719, 8.371], [3.633, 7.22, 2.837], [12.287, 13.784, 13.535], [12.349, 9.652, 12.724], [13.801, 5.296, 13.241], [10.421, 3.154, 0.875], [10.895, 7.357, 0.53], [0.185, 9.351, 1.221], [2.91, 5.197, 10.667], [13.243, 4.652, 7.466], [12.71, 11.53, 4.925], [13.85, 0.755, 1.947], [6.182, 2.789, 11.429], [6.424, 4.436, 3.897], [4.767, 0.39, 0.008], [13.843, 14.252, 7.583], [2.342, 3.612, 4.47], [3.255, 12.177, 8.55], [8.472, 14.314, 12.29], [10.931, 7.723, 5.108], [12.797, 8.858, 8.167], [3.189, 1.727, 8.267], [2.587, 7.265, 13.838], [8.387, 7.837, 12.306], [4.223, 14.235, 11.692], [6.874, 14.211, 8.864], [9.011, 12.631, 3.935], [11.003, 10.998, 2.686]]}}, "run_times": ["melt and quench on a learned NEP in LAMMPS, and an anneal on PET-MAD-S 1.6, 6 runs (100 atoms): 1,053 to 1,197 s each on 4 vCPUs (AMD EPYC).", "r²SCAN+rVV10 relaxation in VASP, 6 runs (100 atoms): 301 to 1,341 s each on 16 vCPUs (AMD EPYC, Intel Xeon).", "r²SCAN response to a field in VASP, with no result, 3 runs: 118 to 7,532 s each on 16 vCPUs (AMD EPYC).", "r²SCAN+rVV10 elastic constants in VASP, 6 runs (100 atoms): 879 to 1,145 s each on 16 vCPUs (AMD EPYC, Intel Xeon).", "HSE06 levels in VASP, 4 runs (100 atoms): 180 to 275 s each on 16 vCPUs (AMD EPYC, Intel Xeon).", "r²SCAN optical spectrum in VASP, 4 runs (100 atoms): 399 to 803 s each on 16 vCPUs (AMD EPYC, Intel Xeon).", "r²SCAN response to a field in VASP (100 atoms): 1,895 s on 16 vCPUs (Intel Xeon).", "r²SCAN+rVV10 force constants in VASP (100 atoms): 455 s on 16 vCPUs (AMD EPYC)."]}